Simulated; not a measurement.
{"formula": "NiPt2O6", "space_group": "P-31m", "property": "magnetic ground state among collinear orders", "method": {"name": "r²SCAN+U (U = 2.4 eV on Ni)", "program": "dft", "known_error": "On oxides and halides with a U in our tests, it told rightly whether a magnet has a net moment or is an antiferromagnet in 158 of 184, missed measured ordered moments by 0.3 μB on average, and gave an order to 10 of 11 that really have none. Its competing phases and elements may have used one too. Put on one zero, their energies agreed within 0.13 meV per atom in nine of ten, but about one magnetic run in fifty ended in another state."}, "notes": ["The moments are spins alone, and a site's is that within a sphere whose radius is about 0.4 of its atom's shortest bond.", "The values with spin–orbit coupling rest on a further run, with no atom moved and the spins started along c. All the others leave it out."], "caution": "Some of these results are doubtful; see the notes after them.", "values": {"magnetic_order": "ferromagnetic", "kind_of_order_is_decided_in_this_method": true, "net_moment_μB_per_formula_unit": 4.0, "magnetisation_T": 0.48, "site_moments_μB": {"Ni": 1.74, "Pt": 0.25, "O": 0.25}, "spin_polarisation_at_fermi_level_percent": -100, "whole_band_gap_of_the_insulating_spin_eV": 2.06, "with_spin_orbit": {"sizes_of_spin_moments_μB": {"Ni": 1.73, "Pt": 0.23, "O": 0.23}, "net_spin_moment_μB_per_formula_unit": 3.82}, "without_it_on_the_same_k_points": {"sizes_of_spin_moments_μB": {"Ni": 1.74, "Pt": 0.25, "O": 0.25}, "net_spin_moment_μB_per_formula_unit": 4.0}, "list_of_orders": [{"order": "parallel spins", "energy_meV_per_magnetic_atom": 0}, {"order": "parallel spins on Ni", "energy_meV_per_magnetic_atom": 51}, {"order": "spins opposed in all of the Ni–Ni pairs at 4.21 Å and none at 5.14 Å", "energy_meV_per_magnetic_atom": 58}, {"order": "spins opposed in all of the Ni–Ni pairs at 4.21 Å and 2/3 at 5.14 Å", "energy_meV_per_magnetic_atom": 99}]}, "structure": {"cell": {"a": 5.139, "c": 4.208}, "sites": [["Ni", "1a", 0, 0, 0], ["Pt", "2d", "1/3", "2/3", 0.5], ["O", "6k", 0.346, 0, 0.2518]], "relaxed_in": "r²SCAN+U (U = 2.4 eV on Ni)", "starting_structure": "a calculated one from the Alexandria database"}, "ground_state": {"method": "r²SCAN+U", "program": "dft", "energy_above_hull_meV_per_atom": 77}, "notes_on_the_results": {"notes": ["By their coarse meshes of k-points, the list's energies can be several meV off.", "The polarisation is averaged over about 0.1 eV, and is negative since it favours the minority spin.", "This is the lowest state found from 15 collinear starts. The list's distances and energies, per Ni, are from rougher runs with fewer k-points, on the structure relaxed from parallel spins. With the two compared states relaxed and with the full k-points, the best other state lies 57 meV per Ni higher. The list leaves out further states, from +105 up.", "The Ni ions lie on a symmetry axis and, by a rough count from the net moment, may have their d level partly filled. Uniform strains that split it led to no clearly lower state, but no run started from a Jahn–Teller distortion that alternates from ion to ion. So r²SCAN+U could have missed a gap that needs such a distortion, or an order of the orbitals or charges.", "The electrons with a U may settle in several states, and this is the lowest that a search found in this cell.", "It is a half-metal, with its gap in the majority spin.", "The crystal comes out as a metal with its U, which suits insulators: a U favours moments, and an order of charges or orbitals that would open a gap can be missed.", "Spin–orbit coupling takes the ground state's density of states at the Fermi level from 0.32 to 0.40 per eV per atom."]}}